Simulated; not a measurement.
{"formula": "LiLa2PdO6", "space_group": "P2_1/c", "property": "band gap", "method": {"name": "HSE06, without phonons or spin–orbit coupling", "program": "dft", "known_error": "We have no test on such magnets, and in our tests on 44 magnetic insulators of 3d metals HSE06 missed the measured gap by 0.7 eV on average."}, "notes": ["The least direct gap is taken within one spin.", "HSE06's band edges were sought on its k-mesh, at points where the ground state's bands lie at or near their edges, and where its own levels pointed to a narrower gap. So a place that symmetry doesn't fix is usually taken from those bands, and is only rough.", "Coordinates of k are in the reciprocal axes of the conventional cell.", "The remaining notes are on the crystal's structure and ground state.", "Without a U, r²SCAN can turn an insulating oxide or halide with moments into a metal.", "r²SCAN can give a metal moments that are too large, or that the real one lacks, and can choose the wrong order."], "caution": "Some of these results are doubtful; see the notes after them.", "structure": {"cell": {"a": 5.53, "b": 5.652, "c": 9.568, "beta": 125.3}, "sites": [["Li", "2a", 0, 0, 0], ["La", "4e", 0.2392, 0.0521, 0.7488], ["Pd", "2d", 0.5, 0, 0.5], ["O", "4e", 0.1694, 0.1997, 0.4578], ["O", "4e", 0.2642, 0.7135, 0.4605], ["O", "4e", 0.33, 0.0167, 0.2542]], "relaxed_in": "r²SCAN", "starting_structure": "a calculated one from the Alexandria database"}, "values": {"band_gap_eV": 0.43, "gap_type": "indirect", "valence_top_at": "near k = (0.5, 0.21, −0.2)", "conduction_bottom_at": "Γ", "least_direct_gap_eV": 0.48, "least_direct_gap_at": "Γ", "sizes_of_the_largest_moments_within_atomic_spheres_μB": {"Pd": 0.32, "O": 0.12}}, "ground_state": {"method": "r²SCAN", "program": "dft", "energy_above_hull_meV_per_atom": 22, "band_gap_eV": 0.0, "magnetic_order": "ferromagnetic"}, "notes_on_the_results": {"notes": ["Both edges belong to the minority spin.", "HSE06 can hold up moments and open a false gap in a compound of a 4d or 5d metal that is really a metal, as many ruthenates and molybdates are."]}, "run_times": {"this_property": ["HSE06 single point with band energies, 2 runs (20 atoms, 64 k-points, spin-polarised): 2.6 min (bands at 5 k-points) and 2.9 min (bands at 7 k-points) on 16 vCPUs (Intel Xeon).", "PBEsol+U single point (20 atoms, 12 k-points, spin-polarised): 11 s on 4 vCPUs (Intel Xeon).", "HSE06 single point (20 atoms, 64 k-points, spin-polarised): 4.8 min on 16 vCPUs (Intel Xeon).", "Together these used 2.7 vCPU-hours."]}}